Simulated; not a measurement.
{"formula": "La3Ga2Si3", "space_group": "Cmcm", "property": "electric field gradients and quadrupole couplings", "method": {"name": "r²SCAN", "program": "dft", "known_error": "In our tests on 74 crystals, none a known magnet or with a U, 83 quadrupole couplings lay typically 10% from the measured ones, but small ones can be far off, and in four salts with nearly degenerate d orbitals Fe's Mössbauer splittings were mostly 1.6 to 3 times too large."}, "notes": ["The gradients are for atoms at rest. Vzz is the tensor's principal value of largest size. A coupling is the size of eQVzz/h, for the isotope's tabulated quadrupole moment Q (Stone, IAEA, INDC(NDS)-0833, 2021). A site's number counts its element's sites in the structure's order.", "The gradients are those of the magnetic state, whose order, uneven filling of the orbitals or slight distortion can give a site a gradient or an asymmetry that the structure's symmetry forbids. Where it makes a site's atoms differ, the largest is given. An NQR line leaves out the hyperfine field of that order, which would split it."], "caution": "Some of these results are doubtful; see the notes after them.", "structure": {"cell": {"a": 4.217, "b": 11.411, "c": 15.733}, "sites": [["La", "4c", 0, 0.044, 0.25], ["La", "8f", 0, 0.3485, 0.0912], ["Ga", "8f", 0, 0.3613, 0.6187], ["Si", "4c", 0, 0.7651, 0.25], ["Si", "8f", 0, 0.0653, 0.0567]], "relaxed_in": "r²SCAN", "starting_structure": "a calculated one from the Alexandria database"}, "values": {"sites": {"La1": {"Vzz_1e21_V_per_m2": -6.17, "asymmetry": 0.06, "isotope": "139La", "quadrupole_coupling_size_MHz": 30.7, "highest_NQR_line_MHz": 6.59}, "La2": {"Vzz_1e21_V_per_m2": 2.93, "asymmetry": 0.48, "isotope": "139La", "quadrupole_coupling_size_MHz": 14.6, "highest_NQR_line_MHz": 3.06}, "Ga": {"Vzz_1e21_V_per_m2": -5.01, "asymmetry": 0.01, "Vzz_axis": "at 88° to its shortest bond (to Si)", "isotope": "69Ga", "quadrupole_coupling_size_MHz": 20.7, "highest_NQR_line_MHz": 10.4}, "Si1": {"Vzz_1e21_V_per_m2": 3.58, "asymmetry": 0.71}, "Si2": {"Vzz_1e21_V_per_m2": -2.75, "asymmetry": 0.11}}}, "ground_state": {"method": "r²SCAN", "program": "dft", "energy_above_hull_meV_per_atom": 75, "magnetic_order": "ferromagnetic", "kind_of_order_is_decided_in_this_method": false}, "notes_on_the_results": {"notes": ["Among the atoms of Ga, Vzz lies along 2 different directions.", "By Löwdin's projections, Ga's p orbital along the axis of Vzz holds 0.91 electrons, and the two across it 0.72 each on average. These counts move charge from anions to cations, so they compare only between sites with like neighbours, and to about 0.03 electron. In our tests an imbalance of under 0.2 electron followed the gradient poorly.", "At La1, La2, Si1 and Si2, a coarser mesh of k-points may change the gradient by up to a quarter, or by 0.04 × 10²¹ V/m² where it is small.", "The remaining notes are on the crystal's structure and ground state.", "The magnetic order is undecided, since a rougher run with opposed spins, which are slight within the atomic spheres, ended near or below parallel spins and wasn't followed up. DFT often gives a metal weak moments that the real one lacks, so this one's may not be real."]}, "run_times": {"this_property": ["r²SCAN single point with electric field gradients, 2 runs (16 atoms, spin-polarised): 34 s (288 k-points) and 64 s (480 k-points) on 16 vCPUs (AMD EPYC).", "r²SCAN single point (16 atoms, 288 k-points, spin-polarised): 1.7 min on 16 vCPUs (Intel Xeon).", "Together these used 54 vCPU-minutes."]}}